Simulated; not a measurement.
{"fragment": "SiHCl2", "formula": "SiHCl2", "covered_by": "(CH3)3CN*, 4 in the cell, or 2.4 a nm²", "face": "tetragonal MoSi₂(112)", "about": "Part of a network of reactions for the thermal atomic layer deposition of MoSi2 on itself. The slab was cut from the crystal at rev-vdW-DF2's lattice (a = 3.215, c = 7.867 Å), and is 8.3 Å thick, with its lowest 57% of atoms held and Si outermost. In rev-vdW-DF2 it had the lowest surface energy of 19 endings of 9 low-index faces that aren't polar, each in its smallest cell, at chemical potentials midway between those of the film's equilibria with its two neighbouring solids. In rev-vdW-DF2's tests of this slab with Cl, CO and an adatom, a finer k-mesh than the energies' moved an energy of adsorption by up to 0.02 eV (1.8%), a wider cell (where the site was the same) by 0.03 eV (2.3%), and more held layers by 0.09 eV (7.4%), where the percentages are of those energies' mean size. Its outer atoms shift off their symmetric places, in patterns that lie within 0.02 eV a cell of one another. The film is taken to be this form of the crystal, though it may grow in another, or be amorphous.", "method": "Plane-wave PAW DFT in our DFT code. rev-vdW-DF2 made the structures and vibrations, from starts that learned potentials proposed, and r²SCAN+rVV10, optB88-vdW and RPBE are single points on those structures. optB88-vdW is close kin to rev-vdW-DF2, so their agreement shows little. RPBE has no dispersion, so it binds large fragments too weakly, to the slab and to each other. A star marks what is adsorbed. Energies are electronic, with no zero-point energy unless they say so. PET-MAD ran with D3 dispersion. The slab is Mo32Si80, with its lowest 64 atoms held, in a cell of 1.65 nm² by 25 Å, with a dipole correction. Its k-mesh is 2×2 shifted for structures and 2×2 shifted for energies, which are extrapolated from a Gaussian smearing of 0.2 eV. Each energy had a search for lower electronic states. rev-vdW-DF2's also tested for a magnet, and the other methods have spin only where it found one. In a bond or a structure the slab's atoms are marked (s) and the layer's (l), and z is from the slab's highest atom under the layer alone. Atoms count as bonded within 1.22 times the sum of their covalent radii plus 0.1 Å, and hollows of different stacking aren't told apart. Wavenumbers are with the slab held still, so by the reduced mass the stretch of a bond to one of its atoms is too low, by up to about half where that atom is much the lighter. The layer is held still too, so the stretch of a heavy atom's bond to one of its light atoms can be several times too low. The layer's copies are spectators, and whatever the equation names is added to them. Every structure has that same count, which stay whole on the slab but are arranged anew, and its energy is taken against the layer alone, as its own search arranged it, which needn't be the lowest way. What is added can squeeze the spectators into the rest of a small cell, which can cost more than on a wide face at this coverage. Only a metal atom that is added, bare or in a complex, may bond to spectators, and not if one of its ligands is their like. Any other bond to one counts as another species, and so as another step. Whether such a layer would form, or last at a process's temperature, isn't tested here.", "the_layer_alone_in_rev-vdW-DF2": {"copies_by_their_bonds": {"N to 1 Mo and 2 Si": 4}}, "known_errors": ["Against 9 binding energies of H, O and small molecules on Ru, Rh and Ir, derived from measurements, the mean absolute error was 0.33 eV (29% of the mean size) in rev-vdW-DF2, 0.49 (43%) in r²SCAN+rVV10, 0.33 (29%) in optB88-vdW and 0.29 (25%) in RPBE. In rev-vdW-DF2, all of them were too strong. RPBE's error is mostly that of NH₃ and two alkanes, which it binds too weakly or not at all. In rev-vdW-DF2, 7 differences between them of over 0.2 eV (0.61 on average) were 25% off, and 100% had the right sign. So rev-vdW-DF2 missed our pass mark (0.2 eV and 25%, with differences under 50% off and 85% right in sign). Trends between faces are barely tested. No measured case had a halogen, a precursor or a large ligand, or was on Mo or a compound.", "That check is of clean faces. Among spectators only two values were checked, water's binding among O on Ru and CO's barrier to burning among O on Rh (with 0.44 of a layer, against the measured 0.5), and the mean absolute error was 0.18 eV (20% of the mean size) in rev-vdW-DF2, 0.33 (37%) in r²SCAN+rVV10, 0.18 (21%) in optB88-vdW and 0.27 (30%) in RPBE. These are too few for a pass.", "A lower arrangement may exist. A fragment that is no step's reactant has seldom had such a start.", "Of 161 random states and tops on covered faces, a search twice as long from another seed found one lower by over 0.1 eV for 29 (18%), by 1.12 eV at most, and only a higher one for 25. It found one for 1 of the 2 that had none.", "In 14 random cases with no spin in the narrower cells, VASP's r²SCAN+rVV10 gave the saddles' heights over their two ends within 0.008 eV of this program's on average (1.0% of their mean size), and 0.04 eV at worst."], "search": "The learned potential PET-MAD relaxed 72 starts, and then 48 changes to the lowest. Some were set aside, as it broke up (9 starts); it bonded to a spectator (2 starts). Another learned potential relaxed the lowest again. DFT relaxed 4 of the proposed structures.", "reaction": "2 HCl(g) + SiH4(g) → SiHCl2* + 2.5 H2(g)", "its_energy_eV": {"covered": {"rev-vdW-DF2": -2.1, "r²SCAN+rVV10": -2.28, "optB88-vdW": -2.28, "RPBE": -0.89, "range": "1.39 eV, 74% of their mean size (0.18 eV without RPBE)", "signs": "agree"}, "clean": {"rev-vdW-DF2": -2.61, "r²SCAN+rVV10": -2.74, "optB88-vdW": -2.72, "RPBE": -1.91}}, "rise_from_the_clean_face_eV": {"rev-vdW-DF2": 0.51, "r²SCAN+rVV10": 0.46, "optB88-vdW": 0.45, "RPBE": 1.02, "range": "0.57 eV, 93% of their mean size (0.06 eV without RPBE)", "signs": "agree"}, "in_rev-vdW-DF2": {"bonded": "Si to 1 Si", "bonded_on_the_clean_face": "Si to 1 Si", "bonds_to_the_slab_Å": {"Si2–Si(s)": [2.38]}, "own_bonds_Å": {"Cl1–Si2": 2.11, "Si2–H3": 1.49, "Si2–Cl4": 2.1}, "bader_charge_e": -0.34, "bader_charges_e": {"Cl1": -0.75, "Si2": 1.8, "H3": -0.64, "Cl4": -0.75}, "work_function_eV": {"the_layer_alone": 3.35, "with_it": 3.77}, "wavenumbers_cm-1": "24 64 71 100 109 190 283 460 483 716 739 2169", "to_the_nearest_spectators_Å": ["H3–H(l) 2.01", "Si2–H(l) 2.79", "Cl1–H(l) 3.17"], "structure_Å": "Cl1 0.00 0.00 3.58; Si2 1.57 -0.38 2.23; H3 2.14 0.97 1.98; Cl4 3.09 -1.32 3.35; Si(s) 1.01 -1.30 0.11; H(l) 1.40 2.83 2.22; H(l) 1.57 -3.13 1.76; H(l) -2.82 -0.23 2.15"}, "notes": ["Some of the clean face's values are from a cell of another width."], "doubts": ["Some of these results are doubtful; see the notes after them."], "notes_on_the_results": {"doubts": ["In rev-vdW-DF2 1 of 5 starts of SiHCl2* on the clean face didn't stay as they were. The lowest of those became SiHCl* + Cl*, 0.03 eV below the given state, which may be short-lived."]}, "run_times": ["a search for a fragment's layers with the learned potential PET-MAD (224 atoms): 6,146 s on 16 vCPUs (AMD EPYC).", "anneals by molecular dynamics, and relaxations with a learned potential, and not DFT (168 atoms): 145 s on one shared H100.", "relaxations with a learned potential, and not DFT, 2 runs (168 to 172 atoms): 2 to 3 s each on one shared H100.", "rev-vdW-DF2 relaxation of a slab in our DFT code, 7 runs (168 to 172 atoms): 128 to 607 s each on 16 vCPUs (AMD EPYC, Intel Xeon).", "rev-vdW-DF2 single point on a slab in our DFT code, with a search for lower electronic states, 4 runs (168 to 172 atoms): 89 to 353 s each on 16 vCPUs (AMD EPYC, Intel Xeon).", "a search for a fragment's poses with the learned potential PET-MAD (116 atoms): 827 s on 16 vCPUs (Intel Xeon).", "a search for a fragment's poses among spectators with the learned potential PET-MAD (172 atoms): 633 s on 16 vCPUs (AMD EPYC).", "r²SCAN+rVV10 single point on a slab in our DFT code, with a search for lower electronic states, 2 runs (168 to 172 atoms): 99 to 116 s each on 16 vCPUs (AMD EPYC).", "optB88-vdW single point on a slab in our DFT code, with a search for lower electronic states, 2 runs (168 to 172 atoms): 41 to 54 s each on 16 vCPUs (AMD EPYC).", "RPBE single point on a slab in our DFT code, with a search for lower electronic states, 2 runs (168 to 172 atoms): 50 to 65 s each on 16 vCPUs (Intel Xeon).", "rev-vdW-DF2 force constants of an adsorbate by finite differences in our DFT code (172 atoms): 474 s on 16 vCPUs (AMD EPYC)."]}